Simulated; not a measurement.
{"formula": "PbAlF5", "space_group": "I4/m", "property": "relaxed structure and formation energy", "method": {"name": "r²SCAN", "program": "dft", "known_error": "On oxides and halides in our tests, it missed measured formation enthalpies by 0.07 eV per atom and volumes by 1% on average. Its competing phases and elements may have used any of our builds. Put on one zero, their energies agreed within 0.13 meV per atom in nine of ten, but about one magnetic run in fifty ended in another state."}, "notes": ["A learned potential took the relaxation's first steps, and DFT finished it. No distortion of lower symmetry was looked for, except any that an order of spins or orbitals brings, so the crystal may be unstable against one.", "The values with spin–orbit coupling rest on a further run, with no atom moved. All the others leave it out. In our tests on four compounds of Pb, formation energies lay 0.12 eV per atom below measured enthalpies on average without the coupling, and 0.03 below with it.", "The hull is built from a list of measured and predicted phases of these elements, in the same method. Most of those were relaxed by a learned potential and then loosely by DFT, which in a few left the potential's cell as it was.", "Without spin–orbit coupling, which lowers free atoms of Tl, Pb, Bi and Po, the cohesive energy is too high.", "A label such as Pb1 counts that element's sites, in the structure's order.", "The formation energy is relative to fcc Pb, fcc Al and F₂ molecules.", "Without spin–orbit coupling, the gap in r²SCAN of a halide of Tl or Pb is typically about 10% too narrow.", "With spin–orbit coupling a gap in r²SCAN is usually too narrow, so it needn't be nearer the real one than the gap without."], "caution": "Some of these results are doubtful; see the notes after them.", "structure": {"cell": {"a": 14.258, "c": 7.193}, "sites": [["Pb", "8h", 0.0514, 0.2239, 0], ["Pb", "8h", 0.2602, 0.4255, 0], ["Al", "4c", 0, 0.5, 0], ["Al", "4e", 0, 0, 0.252], ["Al", "8h", 0.1807, 0.6633, 0], ["F", "2a", 0, 0, 0], ["F", "2b", 0, 0, 0.5], ["F", "4d", 0, 0.5, 0.25], ["F", "8h", 0.0631, 0.3894, 0], ["F", "8h", 0.1134, 0.5528, 0], ["F", "8h", 0.2331, 0.2533, 0], ["F", "16i", 0.0468, 0.8836, 0.2463], ["F", "16i", 0.1004, 0.7084, 0.1717], ["F", "16i", 0.107, 0.2468, 0.3273]], "relaxed_in": "r²SCAN", "before_relaxation": {"source": "a calculated one from the Materials Cloud three-dimensional crystals database, as copied in the data set Massive Atomic Diversity", "space_group": "I4/m", "cell": {"a": 14.297, "c": 7.204}, "sites": [["Pb", "8h", 0.0495, 0.2253, 0], ["Pb", "8h", 0.2589, 0.4282, 0], ["Al", "4c", 0, 0.5, 0], ["Al", "4e", 0, 0, 0.2521], ["Al", "8h", 0.1816, 0.6638, 0], ["F", "2a", 0, 0, 0], ["F", "2b", 0, 0, 0.5], ["F", "4d", 0, 0.5, 0.25], ["F", "8h", 0.0642, 0.3899, 0], ["F", "8h", 0.1133, 0.5533, 0], ["F", "8h", 0.2335, 0.2552, 0], ["F", "16i", 0.0441, 0.8819, 0.2467], ["F", "16i", 0.1003, 0.7092, 0.1716], ["F", "16i", 0.1055, 0.247, 0.3268]]}}, "values": {"formation_energy_eV_per_atom": -3.323, "energy_above_hull_meV_per_atom": 5, "cohesive_energy_eV_per_atom": 4.87, "band_gap_eV": 5.86, "gap_is_direct": false, "least_direct_gap_eV": 6.04, "density_g_per_cm3": 5.98, "volume_Å3_per_atom": 13.06, "magnetic_order": "none", "formation_energy_with_spin_orbit_eV_per_atom": -3.265, "band_gap_with_spin_orbit_eV": 5.33, "least_direct_gap_with_spin_orbit_eV": 5.44, "dimensions_of_bonding": 3, "is_polar": false, "nearest_neighbours_Å": {"Al–F": 1.78, "Pb–F": 2.37}, "neighbours": {"Pb1": "8 F at 2.37 to 2.73 Å [3 more F at 3.22 to 3.28 Å]", "Pb2": "9 F at 2.49 to 2.87 Å [2 more F at 3.34 Å]", "Al1, Al2 and Al3": "6 F at 1.78 to 1.85 Å [AlF₆ octahedron, angles 85 to 95°]", "F1, F2 and F3": "2 Al at 1.78 to 1.81 Å (180° apart)", "F4 and F9": "1 Al at 1.80 to 1.82 Å and 2 Pb (1 at 2.37 to 2.51 and 1 at 2.86 to 2.87 Å)", "F5": "2 Al at 1.78 and 1.85 Å (146° apart) and 1 Pb at 2.77 Å", "F6, F7 and F8": "1 Al at 1.79 to 1.80 Å and 2 Pb at 2.49 to 2.73 Å"}, "shortest_distances_of_other_pairs_Å": {"Al–Al": 3.47, "Pb–Al": 3.58}, "lowest_mixture_of_other_formulas": [{"formula": "Pb3Al2F12", "space_group": "P2_1/c", "share_of_atoms": 0.809, "formation_energy_eV_per_atom": -3.201, "structure_is_from": "the Materials Project"}, {"formula": "AlF3", "space_group": "R-3c", "share_of_atoms": 0.191, "formation_energy_eV_per_atom": -3.87, "structure_is_from": "the Materials Project"}], "energy_above_that_mixture_meV_per_atom": 5}, "notes_on_the_results": {"notes": ["Through its 8 F, Pb1 shares faces with 2 Pb, edges with 1 Pb and 1 Al, and corners with 6 Al. Through its 9 F, Pb2 shares faces with 2 Pb and 1 Al, edges with 1 Pb and 1 Al, and corners with 5 Al. Through its 6 F, Al1 shares edges with 2 Pb, and corners with 2 Pb and 4 Al (Al–F–Al 146 to 180°). Through its 6 F, Al2 shares corners with 8 Pb and 2 Al (Al–F–Al 180°). Through its 6 F, Al3 shares a face with 1 Pb, an edge with 1 Pb, and corners with 6 Pb and 1 Al (Al–F–Al 146°).", "Another structure of this formula, one built by analogy with a form of BaAlF₅, in space group P2_12_12_1, lies 3 meV per atom below the crystal, which counts as a tie, and its volume is about 4% smaller.", "No moments survive from a start with parallel spins.", "The band gap is indirect, from a point near k = (0.44, 0.33, 0.41) to Γ. The least direct gap lies at Γ. Here k is in the reciprocal axes of the conventional cell.", "Its band edges weren't searched for again with spin–orbit coupling, so its gap with that may be too wide."]}, "run_times": {"relaxation_and_ground_state": ["The learned potential PET-MAD, first guess at the structure, which DFT may not use (56 atoms): 11 s on 4 vCPUs (AMD EPYC).", "r²SCAN single point, 2 runs (56 atoms): 21 s (24 k-points, spin-polarised) and 21 s (3×3×3 k-mesh) on 16 vCPUs (Intel Xeon).", "r²SCAN relaxation, 2 runs (56 atoms): 19 s (81 k-points, 2 steps) and 43 s (24 k-points, 7 steps) on 16 vCPUs (Intel Xeon).", "r²SCAN single point with band energies, 2 runs (56 atoms, 24 k-points): 19 s (bands at 18 k-points) and 43 s (bands at 39 k-points) on 16 vCPUs (Intel Xeon).", "r²SCAN+SOC single point with band energies (56 atoms, 3×3×3 k-mesh, bands at 9 k-points): 50 s on 16 vCPUs (Intel Xeon).", "Together these used 58 vCPU-minutes."]}}